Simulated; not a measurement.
{"formula": "Pb5CdTe6", "space_group": "C2/m", "property": "relaxed structure and formation energy", "method": {"name": "r²SCAN+rVV10", "program": "dft"}, "notes": ["A learned potential took the relaxation's first steps, and DFT finished it. No distortion of lower symmetry was looked for, except any that an order of spins or orbitals brings, so the crystal may be unstable against one.", "The values with spin–orbit coupling rest on a further run, with no atom moved. All the others leave it out. In our tests on four compounds of Pb, formation energies lay 0.12 eV per atom below measured enthalpies on average without the coupling, and 0.03 below with it.", "The hull is built from a list of measured and predicted phases of these elements, in the same method. Most of those were relaxed by a learned potential and then loosely by DFT, which in a few left the potential's cell as it was.", "Without spin–orbit coupling, which lowers free atoms of Tl, Pb, Bi and Po, the cohesive energy is too high.", "A label such as Pb1 counts that element's sites, in the structure's order.", "The formation energy is relative to fcc Pb, hcp Cd and trigonal Te.", "Our list of phases has no other structure of this formula, so none was compared.", "Its two gaps alone don't show whether spin–orbit coupling has inverted the bands.", "Without spin–orbit coupling, the gap in r²SCAN+rVV10 of a compound of Pb, Bi or Po can be far wider than the real one, as it is in PbTe and Bi₂Te₃.", "With spin–orbit coupling a gap in r²SCAN+rVV10 is usually too narrow, unless the bands are inverted, so it needn't be nearer the real one than the gap without."], "caution": "Some of these results are doubtful; see the notes after them.", "values": {"formation_energy_eV_per_atom": -0.467, "energy_above_hull_meV_per_atom": 27, "cohesive_energy_eV_per_atom": 3.12, "band_gap_eV": 0.49, "gap_is_direct": false, "least_direct_gap_eV": 1.24, "density_g_per_cm3": 8.02, "volume_Å3_per_atom": 33.04, "magnetic_order": "none", "formation_energy_with_spin_orbit_eV_per_atom": -0.393, "band_gap_with_spin_orbit_eV": 0.29, "least_direct_gap_with_spin_orbit_eV": 0.36, "dimensions_of_bonding": 3, "is_polar": false, "nearest_neighbours_Å": {"Cd–Te": 3.07, "Pb–Te": 3.21}, "neighbours": {"Pb1": "6 Te (4 at 3.21 and 2 at 3.31 Å) [PbTe₆ octahedron, angles 85 to 95°]", "Pb2": "6 Te (4 at 3.21 and 2 at 3.31 Å) [PbTe₆ octahedron, angles 85 to 93°]", "Pb3": "6 Te (4 at 3.22 and 2 at 3.23 Å) [PbTe₆ octahedron, angles 85 to 92°]", "Cd": "6 Te (4 at 3.07 and 2 at 3.12 Å) [CdTe₆ octahedron]", "Te1": "1 Cd at 3.12 Å and 5 Pb (2 at 3.21, 2 at 3.23 and 1 at 3.31 Å)", "Te2": "1 Cd at 3.07 Å and 5 Pb (2 at 3.21, 2 at 3.22 and 1 at 3.31 Å)"}, "lowest_mixture_of_other_formulas": [{"formula": "PbTe", "space_group": "Fm-3m", "share_of_atoms": 0.833, "formation_energy_eV_per_atom": -0.489, "structure_is_from": "the Materials Project"}, {"formula": "CdTe", "space_group": "F-43m", "share_of_atoms": 0.167, "formation_energy_eV_per_atom": -0.517, "structure_is_from": "the Materials Project"}], "energy_above_that_mixture_meV_per_atom": 27}, "structure": {"cell": {"a": 7.866, "b": 13.584, "c": 7.873, "beta": 109.5}, "sites": [["Pb", "2a", 0, 0, 0], ["Pb", "4g", 0, 0.3307, 0], ["Pb", "4h", 0, 0.1659, 0.5], ["Cd", "2d", 0, 0.5, 0.5], ["Te", "4i", 0.2616, 0, 0.7463], ["Te", "8j", 0.2393, 0.3402, 0.74]], "relaxed_in": "r²SCAN+rVV10", "before_relaxation": {"source": "a calculated one from the Alexandria database", "space_group": "C2/m", "cell": {"a": 7.943, "b": 13.747, "c": 7.953, "beta": 109.55}, "sites": [["Pb", "2a", 0, 0, 0], ["Pb", "4g", 0, 0.3306, 0], ["Pb", "4h", 0, 0.1659, 0.5], ["Cd", "2d", 0, 0.5, 0.5], ["Te", "4i", 0.2618, 0, 0.746], ["Te", "8j", 0.2396, 0.3402, 0.7404]]}}, "notes_on_the_results": {"notes": ["With a gap as narrow as this crystal's, r²SCAN+rVV10 can put the wrong valley lowest, as it does in Ge.", "Through their 6 Te, Pb1 and Pb2 each share edges with 10 Pb and 2 Cd, and corners with 4 Pb (Pb–Te–Pb 175 to 176°) and 2 Cd. Through its 6 Te, Pb3 shares edges with 9 Pb and 3 Cd, and corners with 6 Pb (Pb–Te–Pb 175 to 176°). Through its 6 Te, Cd shares edges with 12 Pb, and corners with 6 Pb.", "No moments survive from a start with parallel spins.", "The band gap is indirect, from the zone-boundary point k = (0, 1, 0) to the zone-boundary point k = (0, 1, 0.5). The least direct gap lies at the zone-boundary point k = (0, 1, 0). Here k is in the reciprocal axes of the conventional cell."], "on_the_method": {"known_error": "On compounds with a large volume per atom in our tests, it missed measured formation enthalpies by 0.06 eV per atom and volumes by 1.7% on average. Its competing phases and elements may have used any of our builds. Put on one zero, their energies agreed within 0.13 meV per atom in nine of ten, but about one magnetic run in fifty ended in another state."}}, "run_times": {"relaxation_and_ground_state": ["The learned potential PET-MAD, first guess at the structure, which DFT may not use (12 atoms): 21 s on 4 vCPUs (AMD EPYC).", "r²SCAN+rVV10 single point, 2 runs (12 atoms): 27 s (3×3×3 k-mesh, spin-polarised) and 29 s (32 k-points) on 4 vCPUs (Intel Xeon).", "r²SCAN+rVV10 single point (12 atoms, 96 k-points): 14 s on 16 vCPUs (Intel Xeon).", "r²SCAN+rVV10 relaxation (12 atoms, 3×3×3 k-mesh, 5 steps): 16 s on 16 vCPUs (Intel Xeon).", "r²SCAN+rVV10 single point with band energies, 3 runs (12 atoms, 63 k-points): from 14 s (bands at 15 k-points) to 22 s (bands at 50 k-points) on 16 vCPUs (Intel Xeon), summing to 58 s.", "r²SCAN+rVV10+SOC single point with band energies, 2 runs (12 atoms, 32 k-points): 32 s (with a search for the band edges over many further k-points) and 38 s (bands at 12 k-points) on 16 vCPUs (Intel Xeon).", "Together these used 47 vCPU-minutes."]}}